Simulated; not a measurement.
{"formula": "Mo3SeCl7", "space_group": "P3m1", "property": "magnetic ordering temperature, exchange couplings and magnons", "method": {"name": "r²SCAN+U+rVV10 (U = 2.7 eV on Mo) fit to collinear orders' energies, with a classical Monte Carlo", "program": "The DFT code and UppASD 6.0.2", "known_error": "On oxides and fluorides with a U it was mostly too low, and came within a quarter of the measured ordering temperature for 7 of 9 in our first test but only 1 of 11 in a second, where it gave 0.1 to 2 times the measured one, and it was far too high for a ferromagnetic iodide."}, "notes": ["These values belong to the calculated collinear order, which may well not be the real one, and another order would have others.", "The couplings are from the energies of collinear orders, with the relaxed crystal held. 17 runs were made, in cells of up to 22 atoms. The k-meshes have 16 to 48 points. The order's distortion, which is averaged out of the structure, is left out of these runs too. It lowers the calculated order, so the model can understate that order's stability and its ordering temperature.", "The model leaves out anisotropy, which can hold a collinear order against a small gain.", "The Curie–Weiss temperature is much rougher than an ordering temperature, and can have the wrong sign where couplings compete.", "A coupling's neighbours are the number of such pairs that an atom of its first site has, on average.", "With the same couplings, quantum spins S would have mean-field and Curie–Weiss temperatures (S + 1)/S times as large as these classical ones.", "With a U the couplings and magnons may still be too strong. Classical spins order too low, which can hide that in the temperature.", "The remaining notes are on the crystal's structure and ground state.", "r²SCAN+U+rVV10 can choose the wrong magnetic order, or give one to a crystal that really has none."], "caution": "Some of these results are doubtful; see the notes after them.", "structure": {"cell": {"a": 7.308, "c": 5.859}, "sites": [["Mo", "3d", 0.1668, 0.8332, 0], ["Se", "1a", 0, 0, 0.2512], ["Cl", "1b", "1/3", "2/3", 0.7395], ["Cl", "3d", 0.4938, 0.5062, 0.2329], ["Cl", "3d", 0.8385, 0.1615, 0.7668]], "relaxed_in": "r²SCAN+U+rVV10 (U = 2.7 eV on Mo)", "starting_structure": "a calculated one, made by putting other elements into a structure from the Materials Project or the Crystallography Open Database and relaxing it with the learned potential PET-OMat"}, "values": {"neel_temperature_K": null, "mean_field_temperature_K": null, "curie_weiss_temperature_K": -21, "model_keeps_the_order": false, "magnon_bandwidth_meV": null, "mean_spins_with_what_they_induce_μB": {"Mo": 3.0}, "chief_couplings": [{"pair": "Mo–Mo", "distance_Å": 3.65, "neighbours": 2, "spins": "67% opposed", "J_meV": -11.3}, {"pair": "Mo–Mo", "distance_Å": 3.65, "neighbours": 2, "spins": "parallel", "J_meV": 9.4}, {"pair": "Mo–Mo", "distance_Å": 5.86, "neighbours": 2, "spins": "parallel", "J_meV": -0.18}, {"pair": "Mo–Mo", "distance_Å": 6.33, "neighbours": 4, "spins": "67% opposed", "J_meV": 0.11}, {"pair": "Mo–Mo", "distance_Å": 6.91, "neighbours": 4, "spins": "parallel", "J_meV": 0.12}, {"pair": "Mo–Mo", "distance_Å": 6.91, "neighbours": 4, "spins": "67% opposed", "J_meV": 0.04}, {"pair": "Mo–Mo", "distance_Å": 7.31, "neighbours": 4, "spins": "67% opposed", "J_meV": -0.5}, {"pair": "Mo–Mo", "distance_Å": 7.31, "neighbours": 2, "spins": "67% opposed", "J_meV": -0.14}]}, "ground_state": {"method": "r²SCAN+U+rVV10", "program": "dft", "energy_above_hull_meV_per_atom": 15, "magnetic_order": "antiferromagnetic"}, "notes_on_the_results": {"notes": ["They are fitted to E = −Σ J e·e over pairs of unit vectors, so a positive J favours parallel spins. There are 8 couplings, out to 7.3 Å, which take in those of longer bonds. The fit misses the energies by 0.02 meV per spin, where those energies span 28 meV per spin.", "All of one atom's couplings add up to: Mo +27.1 meV. In such a sum each counts as positive where it favours this order. In the model, parallel spins lie 16 meV per spin above this order, with the structure held.", "Cooled in UppASD, the model ends in a spiral or canted state, 2.0 meV per spin below this order. That gain is 13.0% of the cooled state's energy. In that state the Mo–Mo pairs at 3.65 Å that are parallel in this order have a mean cosine of +0.62, and the Mo–Mo pairs at 3.65 Å that are opposed in this order have a mean cosine of −0.50.", "In a classical Monte Carlo (UppASD) the cooled state orders at 26 K, against 121 K in mean field. Since that state isn't the collinear order that was calculated, neither of its temperatures is given as a value. In one direction its order has next to no stiffness, since its layers or chains are hardly coupled or since couplings cancel, and a lone layer or chain of such spins never quite orders. So the Monte Carlo's figure is only an estimate: the temperature at which the order spreads across the finite sample that was simulated, or across one of its layers. Whether and where the real crystal orders would depend on its anisotropy and on quantum fluctuations, which are left out.", "The remaining notes are on the crystal's structure and ground state.", "The crystal's relaxation moved far from the starting structure.", "In its magnetic order, a distortion strains the crystal by up to 0.7% and shifts atoms by up to 0.03 Å, which is averaged out in the structure that is given.", "A U works against bonds between atoms of Mo or W, and favours moments in their place. In this crystal, atoms of Mo or W have moments, and their polyhedra share edges or faces. Not all such neighbours really bond. But if these do, their moments, their couplings and the gap may be false, and a form with shorter bonds may be more stable.", "The gap in r²SCAN+U+rVV10 may be too narrow, but a U on Mo or W can also open a gap in a crystal that is really a metal."]}, "run_times": {"this_property": ["r²SCAN+U+rVV10 single point, 15 runs (22 atoms, spin-polarised): from 9 s (16 k-points) to 42 s (24 k-points) on 16 vCPUs, summing to 6.6 min.", "r²SCAN+U+rVV10 single point, 2 runs (11 atoms, 48 k-points, spin-polarised): 37 to 43 s each on 4 vCPUs (Intel Xeon).", "UppASD, classical Heisenberg Monte Carlo temperature scan with the model's ground state (6 spins and 72 couplings per cell, supercells of some thousands of spins): 95 s on 16 vCPUs (AMD EPYC).", "Together these used 2.3 vCPU-hours."]}}